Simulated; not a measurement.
{"formula": "CuAu3Zn2", "space_group": "Cmmm", "property": "orbital make-up of the electronic states", "method": {"name": "r²SCAN, with Löwdin's projections of the states", "program": "our DFT code", "known_error": "In our tests on 61 crystals, our DFT code and VASP agreed within 0.05 eV on a centre and 1 point on a share nine times in ten, but another choice of orbitals often changes a share by 10 to 60% of itself, and typically moves a centre by 0.1 eV, or by 0.3 for an early metal's d and 0.7 for a metal's p."}, "notes": ["Our DFT code projects the states on free atoms' orbitals, made orthogonal by Löwdin's method, and our own script averages over energy, so counts and shares are approximate.", "A shell's centre is the mean energy of the middle 80% of its filled states, over all its element's atoms, and its marks are the means around their 10% and 90% points. Its count includes its share of the bonds, so a formally empty shell has one too.", "In our tests against measurement (in arXiv:1505.05245 and arXiv:2007.11150), r²SCAN put the d states of Zn and Cd 1.6 to 3.2 eV too high.", "Energies are from the Fermi level, and states are counted down to −12 eV, or −17 for Zn 3d. A shell may have gaps between its marks, so its centre is a mean and needn't be a level. Weight in a distant band can pull a mark far out, and the centre too.", "Densities of states are of both spins, and are converged to about 5%, except beside narrow peaks and in dips. Those at the Fermi level are averaged over about 0.1 eV, so beside a steep edge they take in its tail.", "These states are calculated without spin–orbit coupling, which would split Au 5d."], "caution": "Some of these results are doubtful; see the notes after them.", "structure": {"cell": {"a": 4.425, "b": 13.269, "c": 6.216}, "sites": [["Cu", "4i", 0, 0.1674, 0], ["Au", "4k", 0, 0, 0.2474], ["Au", "8n", 0, 0.3324, 0.2477], ["Zn", "2b", 0.5, 0, 0], ["Zn", "2c", 0.5, 0, 0.5], ["Zn", "4j", 0, 0.1659, 0.5]], "relaxed_in": "r²SCAN", "starting_structure": "a calculated one from the Alexandria database"}, "values": {"filled_shells": {"Cu 3d": {"electrons_per_atom": 9.8, "centre_eV": -2.56, "lower_mark_eV": -4.5, "upper_mark_eV": -1.9}, "Au 5d": {"electrons_per_atom": 9.8, "centre_eV": -5.03, "lower_mark_eV": -6.9, "upper_mark_eV": -3.2}, "Zn 3d": {"electrons_per_atom": 10.0, "centre_eV": -7.87, "lower_mark_eV": -8.3, "upper_mark_eV": -6.7}}, "states_at_the_fermi_level_per_eV_per_atom": 0.26, "mean_states_per_eV_per_atom_in_ranges_from_the_fermi_level": {"−1.5 to 0 eV": 0.3, "−0.3 to 0 eV": 0.27, "0 to 0.3 eV": 0.25, "0 to 1.5 eV": 0.23}, "shares_at_the_fermi_level_percent": {"Au 5d": 12, "Cu 3d": 7, "Zn 3d": 1, "the rest": 80}, "states_at_the_fermi_level_per_eV_per_atom_of_its_element": {"Cu 3d": 0.1, "Au 5d": 0.065, "Zn 3d": 0.006}}, "ground_state": {"method": "r²SCAN", "program": "our DFT code", "energy_above_hull_meV_per_atom": 6, "magnetic_order": "none"}, "notes_on_the_results": {"notes": ["Within 1.5 eV of the Fermi level the density of states, per eV and atom and averaged over about 0.1 eV, is highest (0.38) at the lower end of that range. Within 1.5 eV of the Fermi level it is lowest (0.20) at +1.40 eV.", "The rest of the states lies in shells that aren't named, such as most elements' outer s, or in no orbital, as between the atoms. At the Fermi level it is so large that the named shells are a poor description. Most metals' empty p shells aren't projected on, so their neighbours' counts and shares take in part of that weight."]}, "run_times": {"this_property": ["Our DFT code, r²SCAN single point with density of states (12 atoms, 486 k-points, 2,816-point k-mesh for the density of states): 67 s on 16 vCPUs (Intel Xeon)."]}}